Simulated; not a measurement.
{"material": "amorphous SiO₂/largely crystalline HfO₂ with an oxide layer of 50% Nb and 50% Zr, at 10.9×10¹⁴ cations/cm²", "family": "thinner and thicker dipole layers between amorphous silica and largely crystalline hafnia", "design": {"dopant": "Zr", "codopant": "Nb", "share": 50, "cations": 12}, "added_cations_1e14_per_cm2": {"Nb": 5.44, "Zr": 5.44}, "method": "Learned potentials made this structure. NEP89 quenched the two films, and PET-MAD relaxed them, and then, with every mass set to 25 u, melted the middle of the stack at 5000 K, held it at 3200 K for 4.5 ps, cooled it to 1400 K in 9 ps and then to 100 K, and relaxed it. r²SCAN at 500 eV (PAW, Γ point, dipole correction) then relaxed it for up to 12 steps, towards 0.12 eV/Å. Atoms tagged 0 stayed where the potentials put them, and those tagged 2 moved as one body. The undoped stacks' and crystalline oxides' values were calculated beforehand in the DFT code, with the same PAW files. A threshold shift is the vacuum step of a blank, which is the same stack with a layer of HfO₂, less this stack's. The blank's layer has as many cations as this one. What HSE06 adds to the blank is taken from a blank with eight. No cell was tested for whether bonds still join the silica to the hafnia.", "check_against_measurements": "At this dose the method failed its check. With La, Al and Y, mean shifts from the blank were 0.37 V off, where predicting no shift gives 0.29, though the three came out in the measured order. From the stack with no layer, which wasn't the check's zero, they were 0.20 V off. The measured values were interpolated or scaled from other doses, and the other elements and quantities are unchecked at this one. No measured shift was compared for Nb. No measured shift was compared for Zr.", "limits": "There is no silicon channel, gate metal or fixed charge, and the layer was put at the interface by hand. The potentials have no explicit long-range electrostatics. PET-MAD's energies favour large dipoles more than r²SCAN's do, so it probably exaggerates differences between layers. The slab's free faces can set its gap. The melt's height is fixed by an assumed volume for each oxide, which the added thickness mostly repeats.", "note": "This is one small glass. Its step scatters from glass to glass by 0.6 to 1.2 V, depending on the layer, so only the mean of many is a prediction. A state's shares are as the DFT code divides it among the atoms, and another division would give other shares.", "zero_of_the_shifts": "The blank only adds HfO₂ to HfO₂, which should shift nothing, yet its vacuum step lies 0.41 ± 0.05 V from that of the stack with no layer, for an unknown cause. So the zero of these shifts is unsure by about that much, and those from the blank were mostly more negative than the measured ones. This layer's mean shift is negative from the blank and positive from the stack with no layer, so the calculation doesn't show which way it moves a threshold.", "threshold_shift_of_all_cells_V": {"mean": -0.252, "standard_error": 0.07, "cells": 127, "mean_from_the_stack_with_no_layer": 0.148}, "r2SCAN": {"vacuum_step_hafnia_less_silica_eV": -1.267, "slab_gap_eV": 3.508, "highest_filled_state_shares": {"O": 0.95, "Si": 0.0, "Hf": 0.04, "Nb": 0.0, "Zr": 0.01}, "lowest_empty_state_shares": {"O": 0.32, "Si": 0.01, "Hf": 0.0, "Nb": 0.61, "Zr": 0.05}, "threshold_shift_V": -1.524, "largest_force_left_eV_per_angstrom": 0.784, "dopants": {"Nb": {"effective_coordination_number": 4.52, "oxygen_bond_angstrom": 1.894, "share_of_its_oxygens_on_Si": 0.11, "share_of_its_oxygens_on_Hf": 0.44}, "Zr": {"effective_coordination_number": 5.31, "oxygen_bond_angstrom": 2.076, "share_of_its_oxygens_on_Si": 0.36, "share_of_its_oxygens_on_Hf": 0.29}}, "Si_O_Si_bridges": 42, "oxygens_on_one_Si": 12, "O_O_bonds": 0}, "structure_from_the_learned_potentials": {"cell_angstrom": [10.5, 10.5, 31.0], "elements": "O O O O O O Si O O O O Si O Si O O O O O O Si Si O O O Si O O Si Si O O Si O O O Si Si O O O Si O Si O Si O O O O O Si Si Si O O Si Si O Si O Si O Si O O O Si O O O Si O Hf Hf O O Hf O Hf Hf O O Hf O O Hf O O O O O Hf Hf Hf O O O O O O Hf O Hf O O O Hf O Hf O Hf Hf Hf O O Hf O O O O O O Hf O O O O O O O O Hf O O O Hf Hf O O Hf Hf O O O O Nb O O O O Zr O Zr O O Nb O O Nb O O O O O O Nb O O O Zr Nb O Zr Nb O O O Zr O O Zr O", "tags": "011100101001001010101011100101000010110010110100011001110010010011011101122211221122222221111111222122221222111221111121211112221121122121222111111111111111111111111111111111111111111", "positions_angstrom": [[5.513, 0.102, 5.559], [0.558, 0.572, 12.854], [10.263, 7.978, 12.14], [6.106, 6.92, 10.351], [1.048, 9.253, 6.322], [4.401, 6.578, 8.447], [4.345, 3.658, 9.71], [0.268, 1.223, 5.518], [7.615, 2.674, 11.379], [9.171, 1.807, 7.504], [7.974, 6.078, 5.389], [6.119, 2.314, 11.892], [6.774, 4.021, 6.368], [9.333, 6.546, 8.131], [8.199, 9.27, 11.189], [2.059, 8.61, 8.636], [9.335, 7.031, 9.731], [5.366, 3.629, 8.449], [9.71, 0.89, 10.011], [2.837, 3.448, 9.009], [5.098, 7.692, 9.359], [8.251, 4.642, 6.168], [4.053, 4.975, 10.657], [7.991, 6.816, 12.028], [6.289, 0.723, 12.429], [6.03, 10.327, 8.573], [4.247, 4.987, 6.405], [6.274, 0.046, 10.115], [10.263, 1.562, 8.656], [2.454, 8.41, 10.179], [8.074, 7.434, 7.576], [4.642, 2.486, 6.15], [9.298, 1.867, 5.884], [9.106, 3.44, 5.446], [7.672, 2.478, 20.216], [2.879, 0.58, 6.058], [6.704, 9.898, 11.537], [2.672, 5.541, 11.372], [4.71, 0.629, 8.032], [7.489, 8.835, 5.463], [4.324, 8.481, 14.901], [4.408, 0.924, 6.442], [1.536, 4.424, 11.071], [2.404, 2.187, 17.101], [7.22, 0.104, 7.519], [5.984, 4.69, 13.912], [5.75, 8.758, 8.336], [9.016, 5.047, 7.557], [2.831, 7.26, 6.502], [1.919, 1.807, 10.945], [1.798, 9.629, 10.985], [1.318, 0.357, 6.438], [1.547, 7.996, 7.228], [1.638, 3.167, 10.07], [2.123, 6.924, 10.711], [2.881, 5.73, 12.952], [7.268, 7.373, 6.143], [4.265, 6.544, 6.825], [5.982, 8.63, 12.28], [5.257, 3.793, 6.837], [1.049, 0.831, 7.975], [6.408, 7.072, 11.939], [5.643, 7.14, 6.183], [7.098, 10.354, 5.907], [4.97, 2.541, 10.742], [4.067, 8.533, 10.281], [0.276, 7.023, 7.511], [1.856, 0.473, 11.865], [5.674, 6.056, 12.963], [0.257, 3.024, 9.26], [8.124, 0.929, 5.246], [9.006, 7.78, 11.172], [0.238, 4.735, 20.214], [0.407, 1.909, 25.324], [0.408, 7.164, 25.322], [5.66, 3.062, 25.745], [8.594, 1.156, 13.605], [5.657, 3.433, 20.192], [9.161, 8.313, 25.747], [9.158, 9.749, 24.218], [0.424, 0.812, 21.629], [2.15, 10.058, 22.074], [2.153, 8.311, 25.748], [7.407, 7.165, 25.327], [7.407, 0.659, 23.737], [3.907, 0.659, 23.735], [2.158, 4.498, 24.225], [5.658, 8.313, 25.754], [9.158, 5.871, 25.695], [5.639, 10.04, 22.086], [3.882, 10.206, 20.157], [1.946, 7.338, 21.536], [5.624, 8.896, 20.338], [2.336, 8.89, 20.233], [7.419, 0.927, 21.668], [9.176, 10.06, 22.007], [7.411, 3.386, 23.931], [3.908, 5.911, 23.74], [0.411, 5.902, 23.742], [7.914, 5.867, 16.737], [0.409, 3.376, 23.933], [3.907, 7.162, 25.326], [5.655, 0.621, 25.692], [2.157, 9.746, 24.217], [7.631, 4.947, 20.027], [0.408, 8.626, 23.924], [2.16, 5.869, 25.696], [5.659, 4.502, 24.221], [10.014, 5.984, 14.341], [3.893, 1.031, 21.662], [7.235, 7.522, 19.759], [5.657, 9.75, 24.223], [9.161, 4.5, 24.224], [7.388, 6.227, 21.614], [2.13, 6.052, 18.802], [5.698, 4.777, 21.963], [2.122, 3.551, 20.312], [3.983, 7.663, 20.145], [2.156, 3.058, 25.753], [8.544, 8.862, 14.475], [3.908, 3.384, 23.936], [9.108, 4.77, 22.143], [0.449, 9.9, 20.114], [3.92, 6.214, 21.591], [2.177, 4.804, 22.017], [9.157, 0.619, 25.691], [3.909, 8.633, 23.938], [0.407, 0.652, 23.739], [10.204, 7.276, 19.19], [5.711, 2.041, 21.8], [7.407, 5.912, 23.743], [9.227, 2.116, 22.104], [9.056, 8.897, 20.034], [9.158, 3.061, 25.75], [5.656, 5.871, 25.695], [3.93, 4.904, 20.065], [7.408, 1.915, 25.32], [0.333, 6.171, 21.612], [7.407, 8.633, 23.936], [2.156, 0.616, 25.689], [3.907, 1.911, 25.321], [6.834, 6.012, 18.325], [2.066, 2.093, 21.794], [5.149, 6.78, 17.733], [4.914, 5.012, 15.094], [5.69, 3.3, 13.122], [9.049, 4.93, 15.557], [5.901, 1.754, 18.758], [3.857, 2.464, 20.194], [3.146, 0.301, 12.879], [9.161, 7.328, 21.607], [10.358, 7.868, 14.149], [5.493, 9.476, 18.277], [0.504, 9.971, 17.48], [9.893, 0.481, 15.83], [9.471, 3.135, 15.62], [2.939, 9.593, 14.366], [2.63, 6.194, 16.255], [7.511, 4.687, 14.383], [9.24, 3.422, 20.699], [0.277, 8.099, 16.252], [1.882, 2.635, 15.611], [1.334, 1.25, 17.856], [2.641, 3.491, 18.06], [9.194, 9.636, 18.177], [10.391, 3.059, 12.922], [0.792, 6.804, 17.724], [0.221, 2.319, 20.115], [3.806, 1.326, 16.876], [5.671, 4.355, 18.316], [3.78, 5.361, 17.86], [5.455, 0.604, 17.506], [10.427, 5.346, 16.972], [9.373, 1.84, 11.782], [8.271, 0.08, 15.044], [5.721, 7.339, 21.837], [7.372, 10.073, 20.202], [1.934, 8.107, 13.898], [0.319, 2.025, 14.576], [1.865, 8.675, 18.265], [1.874, 10.315, 15.604], [3.623, 6.512, 14.613], [6.723, 0.527, 16.014]]}, "structure_after_r2SCAN": {"cell_angstrom": [10.5, 10.5, 31.0], "elements": "O O O O O O Si O O O O Si O Si O O O O O O Si Si O O O Si O O Si Si O O Si O O O Si Si O O O Si O Si O Si O O O O O Si Si Si O O Si Si O Si O Si O Si O O O Si O O O Si O Hf Hf O O Hf O Hf Hf O O Hf O O Hf O O O O O Hf Hf Hf O O O O O O Hf O Hf O O O Hf O Hf O Hf Hf Hf O O Hf O O O O O O Hf O O O O O O O O Hf O O O Hf Hf O O Hf Hf O O O O Nb O O O O Zr O Zr O O Nb O O Nb O O O O O O Nb O O O Zr Nb O Zr Nb O O O Zr O O Zr O", "tags": "011100101001001010101011100101000010110010110100011001110010010011011101122211221122222221111111222122221222111221111121211112221121122121222111111111111111111111111111111111111111111", "positions_angstrom": [[5.513, 0.102, 5.559], [0.568, 0.534, 12.701], [10.34, 8.03, 12.019], [6.128, 6.904, 10.357], [1.048, 9.253, 6.322], [4.401, 6.578, 8.447], [4.342, 3.621, 9.699], [0.268, 1.223, 5.518], [7.577, 2.629, 11.314], [9.171, 1.807, 7.504], [7.974, 6.078, 5.389], [6.095, 2.278, 11.85], [6.774, 4.021, 6.368], [9.333, 6.546, 8.131], [8.202, 9.279, 11.19], [2.059, 8.61, 8.636], [9.329, 7.011, 9.721], [5.366, 3.629, 8.449], [9.684, 0.81, 9.941], [2.837, 3.448, 9.009], [5.125, 7.674, 9.356], [8.251, 4.642, 6.168], [4.11, 4.946, 10.644], [8.049, 6.824, 12.019], [6.293, 0.707, 12.423], [6.03, 10.327, 8.573], [4.247, 4.987, 6.405], [6.264, 0.028, 10.119], [10.263, 1.562, 8.656], [2.484, 8.354, 10.161], [8.074, 7.434, 7.576], [4.642, 2.486, 6.15], [9.298, 1.867, 5.884], [9.106, 3.44, 5.446], [7.864, 2.221, 19.604], [2.879, 0.58, 6.058], [6.701, 9.883, 11.538], [2.73, 5.505, 11.364], [4.71, 0.629, 8.032], [7.489, 8.835, 5.463], [4.49, 8.612, 14.907], [4.408, 0.924, 6.442], [1.589, 4.378, 11.117], [2.63, 1.846, 16.61], [7.22, 0.104, 7.519], [6.028, 4.626, 13.872], [5.75, 8.758, 8.336], [9.016, 5.047, 7.557], [2.831, 7.26, 6.502], [1.996, 1.761, 10.869], [1.843, 9.582, 10.953], [1.318, 0.357, 6.438], [1.547, 7.996, 7.228], [1.649, 3.147, 10.083], [2.157, 6.859, 10.662], [3.003, 5.735, 12.92], [7.268, 7.373, 6.143], [4.265, 6.544, 6.825], [6.013, 8.605, 12.29], [5.257, 3.793, 6.837], [1.049, 0.831, 7.975], [6.468, 7.059, 11.935], [5.643, 7.14, 6.183], [7.098, 10.354, 5.907], [4.939, 2.476, 10.71], [4.093, 8.495, 10.293], [0.276, 7.023, 7.511], [1.894, 0.442, 11.785], [5.735, 6.076, 13.009], [0.245, 3.003, 9.303], [8.124, 0.929, 5.246], [9.038, 7.798, 11.144], [0.307, 4.541, 19.672], [0.591, 1.748, 24.809], [0.592, 7.003, 24.807], [5.844, 2.901, 25.231], [8.708, 0.959, 13.575], [5.91, 3.278, 19.653], [9.345, 8.152, 25.232], [9.342, 9.588, 23.703], [0.593, 0.668, 21.11], [2.305, 9.909, 21.568], [2.336, 8.15, 25.233], [7.591, 7.004, 24.812], [7.591, 0.498, 23.223], [4.09, 0.498, 23.221], [2.341, 4.337, 23.71], [5.842, 8.152, 25.24], [9.342, 5.71, 25.181], [5.809, 9.9, 21.596], [4.047, 10.076, 19.65], [2.201, 7.156, 21.193], [5.802, 8.695, 19.934], [2.489, 8.687, 19.851], [7.59, 0.748, 21.149], [9.381, 9.873, 21.495], [7.595, 3.225, 23.416], [4.091, 5.75, 23.225], [0.594, 5.741, 23.228], [8.175, 5.975, 16.37], [0.593, 3.215, 23.418], [4.091, 7.001, 24.812], [5.838, 0.46, 25.177], [2.34, 9.586, 23.702], [7.798, 4.723, 19.564], [0.591, 8.465, 23.409], [2.344, 5.708, 25.182], [5.843, 4.341, 23.706], [10.285, 5.958, 14.034], [4.056, 0.932, 21.143], [7.443, 7.31, 19.361], [5.841, 9.589, 23.708], [9.345, 4.339, 23.71], [7.551, 6.022, 21.161], [2.39, 5.41, 18.445], [5.917, 4.583, 21.531], [2.174, 3.359, 19.69], [4.14, 7.524, 19.691], [2.339, 2.897, 25.239], [8.91, 8.751, 14.459], [4.092, 3.224, 23.421], [9.291, 4.584, 21.634], [0.616, 9.786, 19.54], [4.129, 6.01, 21.057], [2.404, 4.618, 21.335], [9.34, 0.458, 25.176], [4.092, 8.472, 23.423], [0.591, 0.491, 23.224], [10.791, 7.114, 19.096], [5.913, 1.875, 21.239], [7.59, 5.751, 23.228], [9.38, 1.943, 21.58], [9.24, 8.661, 19.668], [9.342, 2.9, 25.236], [5.84, 5.71, 25.18], [4.606, 4.933, 19.427], [7.592, 1.754, 24.805], [0.532, 6.022, 21.033], [7.59, 8.472, 23.421], [2.34, 0.456, 25.174], [4.09, 1.75, 24.806], [7.036, 5.877, 17.879], [2.193, 1.92, 21.259], [5.366, 6.589, 17.23], [4.948, 4.916, 15.049], [5.658, 3.273, 13.064], [9.221, 4.966, 15.195], [5.781, 1.496, 18.304], [4.006, 2.516, 19.832], [3.194, 0.311, 12.797], [9.324, 7.13, 21.187], [10.759, 7.865, 13.997], [5.767, 9.104, 17.874], [0.65, 9.717, 17.215], [9.858, 0.609, 15.948], [9.627, 3.191, 15.468], [3.124, 9.774, 14.377], [2.807, 6.208, 16.066], [7.603, 4.608, 14.177], [9.36, 3.255, 20.179], [0.514, 7.845, 16.053], [2.035, 2.331, 15.186], [1.675, 0.977, 17.537], [3.123, 3.113, 17.446], [9.312, 9.193, 17.736], [10.291, 2.996, 12.78], [1.224, 6.535, 17.414], [0.361, 2.145, 19.572], [3.829, 0.725, 16.14], [6.076, 4.105, 17.672], [4.166, 5.014, 17.32], [5.479, 0.203, 17.148], [10.601, 5.3, 16.71], [9.309, 1.733, 11.701], [8.435, -0.106, 15.052], [5.89, 7.169, 21.395], [7.567, 9.848, 19.741], [2.307, 8.126, 13.743], [0.271, 1.912, 14.417], [2.157, 8.458, 17.845], [1.52, 10.08, 15.183], [3.84, 6.659, 14.468], [6.744, 0.315, 15.737]]}, "run_times": ["melt and quench of 2 cells with the learned potential PET-MAD, 64 runs (183 atoms): 2,606 to 5,944 s each on 4 vCPUs (AMD EPYC, Intel Xeon).", "r²SCAN relaxation, 127 runs (183 atoms): 111 to 763 s each on 16 vCPUs (AMD EPYC, Intel Xeon).", "HSE06 single point, 4 runs (183 atoms): 611 to 882 s each on 16 vCPUs (AMD EPYC, Intel Xeon)."]}